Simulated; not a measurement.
{"formula": "Pr2US5", "space_group": "Pnma", "property": "refractive index and optical absorption", "method": {"name": "r²SCAN by independent particles, moved to HSE06's gap, without excitons, local fields, phonons or spin–orbit coupling", "program": "our DFT code", "known_error": "In our test on PbTe, whose gap spin–orbit coupling nearly closes, this method falsely made it a solar cell of 28% efficiency."}, "notes": ["Spin–orbit coupling, which is left out, splits a partly filled f shell, and may change the gap and this spectrum markedly.", "The onsets share the error of HSE06's gap. We have no test on such magnets, and in our tests on four magnetic dioxides of actinides HSE06 missed the measured gap by 0.3 eV on average.", "The remaining notes are on the crystal's structure and ground state.", "Pr is calculated as trivalent, with its 4f electrons held in the core, so their moment and levels are left out. Its PAW file is pslibrary's, regenerated with an added f projector that was set by agreement with VASP.", "A partly filled 5f shell has several states in r²SCAN, and a calculation can end in one that is up to 0.1 eV per atom above the lowest, with another gap and another ranking of the magnetic orders.", "The ground state's moments on uranium are the spins alone, without the orbital moments that spin–orbit coupling brings. The real moments on uranium, and their order, may be quite different, or they may vanish.", "r²SCAN puts the filled 5f levels of uranium too high and the empty ones too low, so the real gap may be much wider than r²SCAN's.", "The ground state's band edges weren't searched for again with spin–orbit coupling, so its gap with that may be too wide. The ground state's two gaps alone don't show whether spin–orbit coupling has inverted the bands.", "With spin–orbit coupling a gap in r²SCAN is usually too narrow, unless the bands are inverted, so it needn't be nearer the real one than the gap without.", "The ground state's values with spin–orbit coupling are our DFT code's without it, plus the changes that VASP finds in r²SCAN, since our DFT code can't add it with our PAW files that hold 4f electrons in the core.", "r²SCAN can choose the wrong magnetic order, or give one to a crystal that really has none."], "caution": "Some of these results are doubtful; see the notes after them.", "values": {"refractive_index_at_long_wavelengths": 2.68, "electronic_permittivity": 7.16, "refractive_index_at_589_nm": 2.95, "refractive_index_at_589_nm_by_polarisation": {"along a": 2.87, "along b": 3.01, "along c": 2.97}, "birefringence_at_long_wavelengths": 0.142, "birefringence_at_589_nm": 0.132, "abbe_number": null, "onset_of_direct_absorption_at_1_per_μm_eV": 1.72, "onset_above_band_gap_eV": 0.18, "onset_of_direct_absorption_at_10_per_μm_eV": 3.44, "direct_absorption_at_589_nm_per_μm": 2.2, "efficiency_of_an_ideal_solar_cell_0.5_μm_thick_by_direct_absorption_percent": 25.7}, "structure": {"cell": {"a": 11.967, "b": 8.201, "c": 7.58}, "sites": [["Pr", "8d", 0.1765, 0.0003, 0.0238], ["U", "4c", 0.0099, 0.25, 0.5713], ["S", "4c", 0.0011, 0.25, 0.9543], ["S", "4c", 0.1859, 0.25, 0.3317], ["S", "4c", 0.2869, 0.25, 0.8051], ["S", "8d", 0.0944, 0.5402, 0.6615]], "relaxed_in": "r²SCAN", "starting_structure": "a calculated one from the Materials Project"}, "ground_state": {"method": "r²SCAN", "program": "our DFT code", "energy_above_hull_meV_per_atom": 0, "magnetic_order_without_4f_moments": "ferromagnetic", "kind_of_order_is_decided_in_this_method": false}, "notes_on_the_results": {"notes": ["Spin–orbit coupling takes much of r²SCAN's gap, so this spectrum, which lacks it, may be far from the real one.", "Every transition is moved up by 1.28 eV, which makes the least direct gap 1.54 eV, as in HSE06. That is also its band gap.", "The transition across r²SCAN's least direct gap, at Γ, is weak: its Kane energy 2|p|²/m is 0.02 eV, as a mean over polarisations (0.00 along a, 0.05 along b and 0.00 along c). The first transition at that point whose mean Kane energy is 1 eV or more lies 2.19 eV higher.", "Some polarisation reaches 1 per μm at 1.59 eV, and at 1.99 eV all of them do, a spread of 0.40 eV. By axis, it is first reached at 1.99 eV along a, 1.59 eV along b and 1.98 eV along c.", "Up to 9 eV, the mean ε₂, smoothed, has peaks of 0.97 at 1.9 eV, 1.4 at 2.4 eV and 10 at 6.9 eV.", "Light of 589 nm lies above the direct gap, so the index there is the real part of a complex one, which we haven't tested and which can change fast with the wavelength. The mean index rises by 0.0265 from 656 to 486 nm, for an Abbe number of 74.0, which doesn't count, since the crystal absorbs at or near those wavelengths.", "Sunlight (AM1.5G) offers 27.6 mA/cm² above the band gap of 1.54 eV, of which a film 500 nm thick on a mirror, with no reflection at its front, absorbs 22.6. With only the radiative loss of a perfect absorber with that gap, a film's efficiency would be 25.7%. That is as uncertain as the absorption near the edge.", "The shift exceeds the gap that it corrects, so the strength of the absorption near the edge is uncertain. Where that absorption is strong, the index is uncertain too, even at long wavelengths. In a magnet one shift for all transitions is crude, and those within an ion's own shell, which colour many such crystals, are missing. With uranium, spin–orbit coupling could lower the edge by anything from almost nothing to about 1.2 eV, depending on which states form it. If p, d or f levels of uranium form a band edge, spin–orbit coupling mixes them, which can brighten a weak or forbidden transition, though not one that parity forbids, and can shrink the spread between polarisations. The 4f electrons of Pr are held in the core, so every transition from or to them is missing, and the real crystal can absorb light below these onsets. r²SCAN misplaces the f levels of uranium, so the transitions from or to them are unreliable.", "The remaining notes are on the crystal's structure and ground state.", "The magnetic order is undecided, since the lowest states are too close to rank with confidence.", "The gap depends on the order: in r²SCAN and on the same k-points, another state, with opposed spins and no net moment, has a gap that is 0.10 eV wider."]}, "run_times": {"this_property": ["Our DFT code, HSE06 single point with band energies, 2 runs (32 atoms, 12 k-points, bands at 6 k-points, spin-polarised): 16 to 28 min each on 32 vCPUs (AMD EPYC).", "Our DFT code, PBEsol+U single point, 2 runs (32 atoms, 4 k-points, spin-polarised): 29 to 84 s each on 4 vCPUs (AMD EPYC).", "Our DFT code, PBEsol+U search for the lowest filling of the orbitals (32 atoms, 4 k-points, spin-polarised, light settings): 59 s on 4 vCPUs (AMD EPYC).", "Our DFT code, r²SCAN single point with independent-particle optics, 2 runs (32 atoms, 72 k-points, spin-polarised): 3.4 min (1 k-point for the optics, 128 empty bands) and 63 min (225 empty bands) on 16 vCPUs (AMD EPYC).", "Together these used 41 vCPU-hours."]}}